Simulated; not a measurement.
{"formula": "V3WTe7Se", "space_group": "R3m", "property": "plasma frequency and Fermi velocity", "method": {"name": "r²SCAN+rVV10", "program": "The DFT code and BoltzTraP2 26.3.1", "known_error": "In our tests on 28 metals, its plasma frequencies missed the measured ones by 13% in the median and were mostly too high, most of all in the magnets Fe and FeSn, at 1.7 and 2.6 times the measured."}, "notes": ["BoltzTraP2 interpolated the bands from 240 irreducible k-points. The sums over the Fermi surface are at 300 K, without spin–orbit coupling. The plasma frequency is Drude's, unscreened. All electrons are taken to have one mean free path λ, which isn't calculated. Correlations that make electrons heavier are left out.", "These are the figures of the magnetic order that is given, and can change much with that order.", "The remaining notes are on the crystal's structure and ground state.", "Without a U, r²SCAN+rVV10 can turn an insulating sulfide or selenide with moments into a metal, as r²SCAN did GaV₄S₈ in our tests, though most such metals had no gap in HSE06 either.", "r²SCAN+rVV10 can give a metal moments that are too large, or that the real one lacks, and can choose the wrong order."], "caution": "Some of these results are doubtful; see the notes after them.", "values": {"plasma_frequency_eV": 0.69, "rms_fermi_velocity_1e5_m_per_s": 2.17, "resistivity_times_mean_free_path_1e-16_ohm_m2": 248, "lowest_plasma_frequency_eV": 0.13, "highest_plasma_frequency_eV": 0.84, "resistivity_times_mean_free_path_along_best_axis_1e-16_ohm_m2": 170, "resistivity_times_mean_free_path_along_worst_axis_1e-16_ohm_m2": null, "spin_polarisation_of_current_percent": 92}, "structure": {"cell": {"a": 3.565, "c": 82.551}, "sites": [["V", "3a", 0, 0, 0], ["V", "3a", 0, 0, 0.2481], ["V", "3a", 0, 0, 0.5042], ["W", "3a", 0, 0, 0.7525], ["Te", "3a", 0, 0, 0.0642], ["Te", "3a", 0, 0, 0.1075], ["Te", "3a", 0, 0, 0.3122], ["Te", "3a", 0, 0, 0.3545], ["Te", "3a", 0, 0, 0.6032], ["Te", "3a", 0, 0, 0.8164], ["Te", "3a", 0, 0, 0.8586], ["Se", "3a", 0, 0, 0.564]], "relaxed_in": "r²SCAN+rVV10", "starting_structure": "a calculated one, made by putting other elements into a structure from the Materials Project or the Crystallography Open Database and relaxing it with the learned potential PET-OMat"}, "ground_state": {"method": "r²SCAN+rVV10", "program": "dft", "energy_above_hull_meV_per_atom": 125, "magnetic_order": "ferrimagnetic", "kind_of_order_is_decided_in_this_method": false}, "notes_on_the_results": {"notes": ["The plasma frequency is 0.84 eV in the ab plane and 0.13 along c, with a root mean square of 0.69.", "The resistivity times λ is 170 × 10⁻¹⁶ Ω m² in the ab plane and 3100 along c, with a harmonic mean of 248. A product of over 999 isn't given as a value, since it is only rough, and the k-mesh's noise can make it far too low.", "The mean plasma frequency is 0.67 eV for the majority spin and 0.14 eV for the minority spin, which add in squares. In these sums the two spins have 0.08 and 0.01 states per eV and atom, with root-mean-square velocities of 2.28 and 1.17 × 10⁵ m/s. With one relaxation time, the current's spin polarisation is 92%, in favour of the majority spin.", "A plasma frequency under 0.2 eV may be mostly the k-mesh's noise.", "In this method it has few carriers, whose number rests on a slight overlap of the bands, so these figures are only rough.", "The remaining notes are on the crystal's structure and ground state.", "The magnetic order is undecided, since the lowest states are too close to rank with confidence.", "The V ions lie on a symmetry axis and, by a rough count from the net moment, may have their d level partly filled, and no run started from a Jahn–Teller distortion that alternates from ion to ion. So r²SCAN+rVV10 could have missed a gap that needs such a distortion, or an order of the orbitals or charges."]}, "run_times": {"this_property": ["r²SCAN+rVV10 single point with band energies, 5 runs (12 atoms, 392 k-points, spin-polarised): from 41 s (bands at 40 k-points) to 2.0 min (bands at 320 k-points) on 16 vCPUs (AMD EPYC), summing to 6.4 min.", "BoltzTraP2, band interpolation and Boltzmann transport, 3 runs (12 atoms, 18 bands): from 3 s (40 irreducible k-points) to 4 s (240 irreducible k-points) on 4 vCPUs (AMD EPYC), summing to 10 s.", "Together these used 1.7 vCPU-hours."]}}